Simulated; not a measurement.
{"fragment": "CCOH", "formula": "C2HO", "face": "Rh(211)", "about": "Part of a network of reactions for the thermal atomic layer deposition of Rh on itself. The slab was cut from the crystal at rev-vdW-DF2's lattice (a = 3.811 Å), and is 8.4 Å thick, with its lowest 50% of atoms held. It has (111) terraces three atoms wide, between (100) steps. In rev-vdW-DF2's tests of this slab with Cl, CO and an adatom, a finer k-mesh than the energies' moved an energy of adsorption by up to 0.02 eV (1.3%), a wider cell (where the site was the same) by 0.006 eV (0.4%), and more held layers by 0.03 eV (1.7%), where the percentages are of those energies' mean size. The clean slab has no moment in rev-vdW-DF2, but r²SCAN+rVV10 has a magnetic state that is 2 meV an atom lower, which isn't used.", "method": "Plane-wave PAW DFT. rev-vdW-DF2 made the structures and vibrations, from starts that learned potentials proposed, and r²SCAN+rVV10, optB88-vdW and RPBE are single points on those structures. optB88-vdW is close kin to rev-vdW-DF2, so their agreement shows little, and RPBE has no dispersion, so it binds large fragments too weakly. A star marks what is adsorbed. Each fragment is alone in its cell on a clean face, where a film that grows is crowded and rough. Energies are electronic, with no zero-point energy unless they say so. The slab is Rh72, with its lowest 36 atoms held, in a cell of 1.07 nm² by 25 Å, with a dipole correction. Its k-mesh is 2×2 shifted for structures and 3×3 for energies, which are extrapolated from a Gaussian smearing of 0.2 eV. Each energy had a search for lower electronic states. rev-vdW-DF2's also tested for a magnet, and the other methods have spin only where it found one. Free molecules and solids were relaxed in rev-vdW-DF2 too, in cells and meshes of their own, and each method has one cutoff for them and the slab. Atoms count as bonded within 1.22 times the sum of their covalent radii plus 0.1 Å, and hollows of different stacking aren't told apart. Wavenumbers are with the slab held still, so by the reduced mass the stretch of a bond to one of its atoms is too low, by up to about half where that atom is much the lighter.", "search": "The learned potential PET-MAD relaxed 112 starts, which were made by docking it at random sites. It then tried 64 changes to the lowest. Another learned potential relaxed 144 more starts. DFT relaxed 2 of the proposed structures.", "known_errors": ["Against 9 binding energies of H, O and small molecules on Ru, Rh and Ir, derived from measurements, the mean absolute error was 0.33 eV (29% of the mean size) in rev-vdW-DF2, 0.49 (43%) in r²SCAN+rVV10, 0.33 (29%) in optB88-vdW and 0.29 (25%) in RPBE. In rev-vdW-DF2, all of them were too strong. RPBE's error is mostly that of NH₃ and two alkanes, which it binds too weakly or not at all. In rev-vdW-DF2, 7 differences between them of over 0.2 eV (0.61 on average) were 25% off, and 100% had the right sign. So rev-vdW-DF2 missed our pass mark (0.2 eV and 25%, with differences under 50% off and 85% right in sign). Trends between faces are barely tested. No measured case had a halogen, a precursor or a large ligand, or was on Mo or a compound.", "A random 75 early fragments were searched again, about three times as hard and from another seed. In rev-vdW-DF2 that found a state over 0.1 eV lower (3% of a mean formation energy) in 6 of them, by at most 0.8 eV. The larger ones among them had had about 50 to 65 starts on PET-MAD, where later ones have 112."], "formation_energy_eV": {"reaction": "2 CH4(g) + H2O(g) → CCOH* + 4.5 H2(g)", "rev-vdW-DF2": 2.04, "r²SCAN+rVV10": 2.21, "optB88-vdW": 2.14, "RPBE": 3.03, "range": "0.99 eV, 42% of their mean size (0.17 eV without RPBE)", "signs": "agree"}, "in_rev-vdW-DF2": {"bonded": "C to 3 Rh; C to 2 Rh", "bonds_to_the_slab_Å": {"C1–Rh(s)": [2.01, 2.01, 2.01], "C2–Rh(s)": [2.1, 2.1]}, "own_bonds_Å": {"C1–C2": 1.44, "C2–O3": 1.36, "O3–H4": 0.98}, "bader_charge_e": -0.45, "bader_charges_e": {"C1": -0.35, "C2": 0.39, "O3": -1.05, "H4": 0.56}, "work_function_eV": {"clean": 5.15, "with_it": 5.03}, "d_band_centre_of_the_bonded_atoms_when_clean_eV": -1.76, "largest_move_of_a_slab_atom_Å": 0.17, "wavenumbers_cm-1": "124 176 312 313 407 408 509 662 975 1217 1255 3529", "poses_and_their_eV_above_it_on_the_structures_mesh": [["C to 3 Rh; C to 2 Rh", 0.0], ["C to 4 Rh; C to 2 Rh", 0.23]], "structure_Å": "C1 0.00 0.00 0.05; C2 -0.71 -0.87 0.96; O3 -0.61 -0.75 2.31; H4 -0.01 -0.01 2.52; Rh(s) -1.22 0.69 -1.39; Rh(s) 0.92 -1.06 -1.39; Rh(s) 1.21 1.48 -0.55; Rh(s) -2.59 -1.08 0.06; Rh(s) -0.54 -2.75 0.06"}, "run_times": ["a search for a fragment's poses with the learned potential PET-MAD (76 atoms): 403 s on 16 vCPUs (AMD EPYC).", "relaxations with a learned potential, and not DFT (76 atoms): 32 s on one shared H100.", "rev-vdW-DF2 relaxation of a slab, 3 runs (72 to 76 atoms): 34 to 110 s each on 16 vCPUs (AMD EPYC, Intel Xeon).", "rev-vdW-DF2 single point on a slab, with a search for lower electronic states, 3 runs (72 to 76 atoms): 25 to 363 s each on 16 vCPUs (AMD EPYC).", "r²SCAN+rVV10 single point on a slab, with a search for lower electronic states, 2 runs (72 to 76 atoms): 122 to 202 s each on 16 vCPUs (AMD EPYC).", "optB88-vdW single point on a slab, with a search for lower electronic states, 2 runs (72 to 76 atoms): 38 to 105 s each on 16 vCPUs (AMD EPYC, Intel Xeon).", "RPBE single point on a slab, with a search for lower electronic states, 2 runs (72 to 76 atoms): 29 to 163 s each on 16 vCPUs (AMD EPYC, Intel Xeon).", "rev-vdW-DF2 force constants of an adsorbate by finite differences in the DFT code (76 atoms): 642 s on 16 vCPUs (AMD EPYC)."]}